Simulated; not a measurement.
{"formula": "C10H14S2", "space_group": "C2/c", "property": "band gap", "method": {"name": "HSE06, without phonons or spin–orbit coupling, but for the values that name the coupling", "program": "dft", "known_error": "In our tests on crystals of molecules or rare-gas atoms, HSE06's gap was 2 to 4.6 eV narrower than our G₀W₀'s and 3.8 narrower than one measured band gap, though 0.3 above one edge of absorption."}, "structure": {"cell": {"a": 14.656, "b": 7.828, "c": 9.251, "beta": 110.45}, "sites": [["C", "8f", 0.0343, 0.065, 0.2137], ["C", "8f", 0.0353, 0.3753, 0.2146], ["C", "8f", 0.069, 0.2194, 0.1795], ["C", "8f", 0.0769, 0.4629, 0.6771], ["C", "8f", 0.2475, 0.4644, 0.422], ["H", "8f", 0.0207, 0.3662, 0.6287], ["H", "8f", 0.0612, 0.0542, 0.6842], ["H", "8f", 0.1121, 0.4888, 0.5929], ["H", "8f", 0.1232, 0.2207, 0.1242], ["H", "8f", 0.191, 0.0141, -0.0173], ["H", "8f", 0.2112, 0.3658, 0.4653], ["H", "8f", 0.227, 0.0904, 0.6657], ["S", "8f", 0.1658, 0.3596, 0.845]], "relaxed_in": "r²SCAN+rVV10", "starting_structure": "a measured one from the Crystallography Open Database"}, "values": {"band_gap_eV": 4.18, "gap_type": "direct", "valence_top_at": "Γ", "conduction_bottom_at": "Γ", "least_direct_gap_eV": 4.18, "band_gap_with_spin_orbit_eV": 4.18}, "ground_state": {"method": "r²SCAN+rVV10", "program": "dft", "energy_above_hull_meV_per_atom": 100, "band_gap_eV": 3.24, "magnetic_order": "none"}, "notes_on_the_results": {"notes": ["Spin–orbit coupling doesn't change the gap in r²SCAN on this structure, and so is taken not to change HSE06's."]}, "run_times": {"this_property": ["HSE06 single point with band energies (52 atoms, 12 k-points, bands at 6 k-points): 33 s on 16 vCPUs (Intel Xeon).", "r²SCAN single point, 2 runs (52 atoms): 8 s (3×3×3 k-mesh) and 17 s (72 k-points) on 16 vCPUs (Intel Xeon).", "r²SCAN single point with band energies, 2 runs (52 atoms, 3×3×3 k-mesh): 5 s (bands at 5 k-points) and 19 s (bands at 64 k-points) on 16 vCPUs.", "r²SCAN+SOC single point with band energies (52 atoms, 3×3×3 k-mesh, with a search for the band edges over many further k-points): 22 s on 16 vCPUs (Intel Xeon).", "Together these used 28 vCPU-minutes.", "Of these, the runs added for a study of the band edges with spin–orbit coupling (methods run: r²SCAN, r²SCAN+SOC) used 19 vCPU-minutes.", "A calculation may also rest on runs that weren't added for it."]}}